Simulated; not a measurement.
{"formula": "RhIn6Sb2", "space_group": "P-62m", "property": "relaxed structure and formation energy", "method": {"name": "r²SCAN+rVV10", "program": "dft"}, "notes": ["A learned potential took the relaxation's first steps, and DFT finished it. No distortion of lower symmetry was looked for, except any that an order of spins or orbitals brings, so the crystal may be unstable against one.", "The values with spin–orbit coupling rest on a further run, with no atom moved. All the others leave it out.", "The hull is built from a list of measured and predicted phases of these elements, in the same method. Most of those were relaxed by a learned potential and then loosely by DFT, which in a few left the potential's cell as it was.", "In our tests the cohesive energies of 22 transition metals missed by 0.4 eV per atom on average, and a compound carries its elements' errors in proportion.", "The states at the Fermi level are averaged over about 0.1 eV.", "A label such as In1 counts that element's sites, in the structure's order.", "The formation energy is relative to fcc Rh, fcc In and rhombohedral Sb.", "Our list of phases has no other structure of this formula, so none was compared."], "values": {"formation_energy_eV_per_atom": -0.144, "energy_above_hull_meV_per_atom": 121, "cohesive_energy_eV_per_atom": 3.18, "band_gap_eV": 0.0, "states_at_fermi_level_per_eV_per_atom": 0.35, "unenhanced_sommerfeld_coefficient_mJ_per_K2_per_mol_of_atoms": 0.82, "density_g_per_cm3": 7.83, "volume_Å3_per_atom": 24.38, "magnetic_order": "none", "formation_energy_with_spin_orbit_eV_per_atom": -0.144, "band_gap_with_spin_orbit_eV": 0.0, "states_at_fermi_level_with_spin_orbit_per_eV_per_atom": 0.35, "dimensions_of_bonding": 3, "is_polar": false, "nearest_neighbours_Å": {"Rh–In": 2.8, "In–Sb": 3.02}, "neighbours": {"Rh": "9 In (6 at 2.80 and 3 at 2.83 Å) [tricapped trigonal prism]", "In1": "1 Rh at 2.83 Å, 4 Sb at 3.25 Å and 4 In at 3.26 Å", "In2": "2 Rh at 2.80 Å, 2 Sb at 3.02 Å and 6 In (2 at 3.18 and 4 at 3.26 Å)", "Sb": "9 In (3 at 3.02 and 6 at 3.25 Å)"}, "lowest_mixture_of_other_formulas": [{"formula": "InSb", "space_group": "F-43m", "share_of_atoms": 0.444, "formation_energy_eV_per_atom": -0.201, "structure_is_from": "the Materials Project"}, {"formula": "Rh2In9", "space_group": "P2_1/c", "share_of_atoms": 0.407, "formation_energy_eV_per_atom": -0.291, "structure_is_by_analogy": true}, {"formula": "RhIn3", "space_group": "P4_2/mnm", "share_of_atoms": 0.148, "formation_energy_eV_per_atom": -0.385, "structure_is_from": "the Materials Project"}], "energy_above_that_mixture_meV_per_atom": 121}, "structure": {"cell": {"a": 7.744, "c": 4.225}, "sites": [["Rh", "1a", 0, 0, 0], ["In", "3f", 0.3658, 0, 0], ["In", "3g", 0.7631, 0, 0.5], ["Sb", "2d", "1/3", "2/3", 0.5]], "relaxed_in": "r²SCAN+rVV10", "before_relaxation": {"source": "a calculated one from the Alexandria database", "space_group": "P-62m", "cell": {"a": 7.914, "c": 4.218}, "sites": [["Rh", "1a", 0, 0, 0], ["In", "3f", 0.3674, 0, 0], ["In", "3g", 0.7622, 0, 0.5], ["Sb", "2d", "1/3", "2/3", 0.5]]}}, "notes_on_the_results": {"notes": ["No lower state came from starting with parallel or opposed spins."], "on_the_method": {"known_error": "On compounds with a large volume per atom in our tests, it missed measured formation enthalpies by 0.06 eV per atom and volumes by 1.7% on average. Its competing phases and elements may have used any of our builds. Put on one zero, their energies agreed within 0.13 meV per atom in nine of ten, but about one magnetic run in fifty ended in another state."}}, "run_times": {"relaxation_and_ground_state": ["The learned potential PET-MAD, first guess at the structure, which DFT may not use (9 atoms): 10 s on 4 vCPUs (AMD EPYC).", "r²SCAN+rVV10 single point, 8 runs (9 atoms): from 12 s (225 k-points, light settings) to 39 s (588 k-points) on 4 vCPUs (Intel Xeon), summing to 2.7 min.", "r²SCAN+rVV10 single point, 3 runs (18 atoms, spin-polarised, light settings): from 7 s (5×5×5 k-mesh) to 39 s (180 k-points) on 16 vCPUs, summing to 73 s.", "r²SCAN+rVV10 relaxation, 2 runs (9 atoms): 11 s (588 k-points, 4 steps) and 17 s (225 k-points, 6 steps) on 16 vCPUs.", "r²SCAN+rVV10 single point with band energies (9 atoms, 225 k-points, bands at 120 k-points): 25 s on 16 vCPUs (Intel Xeon).", "r²SCAN+rVV10 single point with density of states (9 atoms, 112 k-points, 896-point k-mesh for the density of states): 28 s on 4 vCPUs (Intel Xeon).", "r²SCAN+rVV10+SOC single point with density of states (9 atoms, 112 k-points, 896-point k-mesh for the density of states): 39 s on 16 vCPUs (Intel Xeon).", "Together these used 57 vCPU-minutes."]}}